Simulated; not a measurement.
{"formula": "SrCuPdF6", "space_group": "C2", "property": "magnetic ground state among collinear orders", "method": {"name": "r²SCAN+U (U = 3 eV on Cu)", "program": "dft", "known_error": "It can choose the wrong order, or give one to a crystal that really has none, and on three antiferromagnets of divalent Cu in our tests, r²SCAN with a U made the strongest coupling 1.3 to 1.9 times the measured one. Its competing phases and elements may have used any of our builds. Put on one zero, their energies agreed within 0.13 meV per atom in nine of ten, but about one magnetic run in fifty ended in another state."}, "notes": ["The moments are spins alone, and a site's is that within a sphere whose radius is about 0.4 of its atom's shortest bond.", "A label such as F1 counts that element's sites, in the structure's order.", "Where Cu is beyond divalent, the gap and the moments can be false: r²SCAN with a U gave both to LaCuO₃, whose films are paramagnetic metals (Wang et al., arXiv:2504.07369, 2025).", "With a U, an order of the d orbitals can distort a crystal far more than it really does."], "caution": "Some of these results are doubtful; see the notes after them.", "structure": {"cell": {"a": 5.374, "b": 9.636, "c": 5.212, "beta": 91.18}, "sites": [["Sr", "2a", 0, 0, 0], ["Cu", "2b", 0, 0.665, 0.5], ["Pd", "2b", 0, 0.333, 0.5], ["F", "4c", 0.1463, 0.5036, 0.2808], ["F", "4c", 0.1629, 0.8161, 0.27], ["F", "4c", 0.2024, 0.1686, 0.2944]], "relaxed_in": "r²SCAN+U (U = 3 eV on Cu)", "starting_structure": "a calculated one from the Alexandria database"}, "values": {"magnetic_order": "ferromagnetic", "kind_of_order_is_decided_in_this_method": false, "net_moment_μB_per_formula_unit": 3.0, "magnetisation_T": 0.26, "site_moments_μB": {"Cu": 0.82, "Pd": 1.42, "F1": 0.09, "F2": 0.09, "F3": 0.11}, "list_of_orders": [{"order": "spins opposed in none of the Cu–Pd pairs at 3.14 Å and all of the Cu–Cu pairs at 5.21 Å", "energy_meV_per_magnetic_atom": -0.2}, {"order": "parallel spins", "energy_meV_per_magnetic_atom": 0}, {"order": "spins opposed in half of the Cu–Pd pairs at 3.14 Å and none of the Cu–Cu pairs at 5.21 Å", "energy_meV_per_magnetic_atom": 0.2}, {"order": "spins opposed in all of the Cu–Pd pairs at 3.14 Å and all of the Cu–Cu pairs at 5.21 Å", "energy_meV_per_magnetic_atom": 0.6}, {"order": "Cu opposed to Pd (spins opposed in all of the Cu–Pd pairs at 3.14 Å and none of the Cu–Cu pairs at 5.21 Å)", "energy_meV_per_magnetic_atom": 2.3}]}, "ground_state": {"method": "r²SCAN+U", "program": "dft", "energy_above_hull_meV_per_atom": 57}, "notes_on_the_results": {"notes": ["By their coarse meshes of k-points, the list's energies can be several meV off.", "The crystal's relaxation began in space group P312 with 9 atoms in the primitive cell, and didn't keep that symmetry.", "The magnetic order is undecided, since the lowest states are too close to rank with confidence. One of them has opposed spins and no net moment, and the values are for another.", "No state is clearly lower than this one, of those found from 14 collinear starts. The list's distances and energies, per Cu or Pd atom, are from rougher runs with fewer k-points, on the structure relaxed from parallel spins. With the full k-points, and relaxed only where that promised a gain, the best other state lies 0.2 meV per Cu or Pd atom lower. That is so slight that parallel spins are shown by convention. The gap depends on the order: in r²SCAN+U and on the same k-points, another state, with opposed spins and no net moment, has a gap that is 0.09 eV wider. In the rougher runs, an opposed order at +2.2 meV per Cu or Pd atom has a gap in r²SCAN+U that is 0.17 eV wider than parallel spins'. The list leaves out further states, from +0.3 up.", "The electrons with a U may settle in several states, and this is the lowest that a search found in this cell. The orbitals with a U have less symmetry than the starting structure, and the atoms were free to follow. A run that starts from free atoms' orbitals, with high parallel spins, ends instead in a metal. That lies 63 meV per atom above the lowest state that a search of the orbitals finds, with both on a starting guess that a learned potential had relaxed and DFT hadn't.", "The crystal has moments on Pd, which has no U, and in our tests on such compounds the gap in r²SCAN+U was typically a third of HSE06's."]}}